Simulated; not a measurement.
{"formula": "Mg2SbN3", "space_group": "Cmc2_1", "property": "refractive index and optical absorption", "method": {"name": "r²SCAN by independent particles, moved to HSE06's gap, without excitons, local fields, phonons or spin–orbit coupling", "program": "dft", "known_error": "In our tests on 54 crystals with direct gaps over 1.2 eV, it missed the refractive index measured below the gap by 3% on average, while Abbe numbers were about a quarter too high, and absorption near the edge was often only half the measured."}, "notes": ["If p, d or f levels of Sb form a band edge, spin–orbit coupling mixes them, which can shrink the spread between polarisations.", "The onsets share the error of HSE06's gap. In our tests on 150 semiconductors to which it gave 1 to 4 eV, HSE06 missed the measured gap by 0.3 eV on average, and was up to about 1 eV too narrow in ionic ones.", "The remaining notes are on the crystal's structure and ground state.", "The gap in r²SCAN is typically 20 to 30% too narrow, by our tests."], "values": {"refractive_index_at_long_wavelengths": 2.19, "electronic_permittivity": 4.81, "refractive_index_at_589_nm": 2.3, "refractive_index_at_589_nm_by_polarisation": {"along a": 2.29, "along b": 2.27, "along c": 2.34}, "birefringence_at_long_wavelengths": 0.047, "birefringence_at_589_nm": 0.075, "abbe_number": null, "onset_of_direct_absorption_at_1_per_μm_eV": 2.75, "onset_above_band_gap_eV": 0.05, "onset_of_direct_absorption_at_10_per_μm_eV": 3.52, "direct_absorption_at_589_nm_per_μm": 0, "efficiency_of_an_ideal_solar_cell_0.5_μm_thick_by_direct_absorption_percent": 7.6}, "structure": {"cell": {"a": 10.256, "b": 5.897, "c": 5.357}, "sites": [["Mg", "8b", 0.1703, 0.1622, 0], ["Sb", "4a", 0, 0.3245, 0.4942], ["N", "4a", 0, 0.347, 0.8752], ["N", "8b", 0.1605, 0.1745, 0.3894]], "relaxed_in": "r²SCAN", "starting_structure": "a calculated one from the Materials Project"}, "ground_state": {"method": "r²SCAN", "program": "dft", "energy_above_hull_meV_per_atom": 0, "magnetic_order": "none"}, "notes_on_the_results": {"notes": ["Every transition is moved up by 0.72 eV, which makes the least direct gap 2.70 eV, as in HSE06. That is also its band gap.", "The transition across r²SCAN's least direct gap, at Γ, is allowed: its Kane energy 2|p|²/m is 3.0 eV, as a mean over polarisations (0.00 along a, 0.00 along b and 9.1 along c).", "Some polarisation reaches 1 per μm at 2.71 eV, and at 3.02 eV all of them do, a spread of 0.31 eV. By axis, it is first reached at 3.02 eV along a, 2.93 eV along b and 2.71 eV along c.", "Up to 10 eV, the mean ε₂, smoothed, has peaks of 4.9 at 5.5 eV, 6.5 at 6.9 eV and 6.2 at 8.5 eV.", "The mean index rises by 0.1107 from 656 to 486 nm, for an Abbe number of 11.8, which doesn't count, since the crystal absorbs at or near those wavelengths.", "Sunlight (AM1.5G) offers 4.0 mA/cm² above the band gap of 2.70 eV, of which a film 500 nm thick on a mirror, with no reflection at its front, absorbs 3.5. With only the radiative loss of a perfect absorber with that gap, a film's efficiency would be 7.6%."]}, "run_times": {"this_property": ["HSE06 single point with band energies (12 atoms, 64 k-points, bands at 2 k-points): 31 s on 16 vCPUs (AMD EPYC).", "r²SCAN single point with independent-particle optics, 2 runs (12 atoms, 96 k-points): 10 s (1 k-point for the optics, 18 empty bands) and 2.4 min (36 empty bands) on 4 vCPUs (AMD EPYC).", "Together these used 19 vCPU-minutes."]}}